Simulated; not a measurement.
{"formula": "Sr2GeSbTe5", "space_group": "Cmc2_1", "property": "orbital make-up of the electronic states", "method": {"name": "r²SCAN+rVV10, with Löwdin's projections of the states", "program": "our DFT code", "known_error": "In our tests on 61 crystals, our DFT code and VASP agreed within 0.05 eV on a centre and 1 point on a share nine times in ten, but another choice of orbitals often changes a share by 10 to 60% of itself, and typically moves a centre by 0.1 eV, or by 0.3 for an early metal's d and 0.7 for a metal's p."}, "notes": ["Our DFT code projects the states on free atoms' orbitals, made orthogonal by Löwdin's method, and our own script averages over energy, so counts and shares are approximate.", "A shell's centre is the mean energy of the middle 80% of its filled states, over all its element's atoms, and its marks are the means around their 10% and 90% points. Its count includes its share of the bonds, so a formally empty shell has one too.", "Energies are from the Fermi level, and states are counted down to −17 eV. A shell may have gaps between its marks, so its centre is a mean and needn't be a level. Weight in a distant band can pull a mark far out, and the centre too.", "Densities of states are of both spins, and are converged to about 5%, except beside narrow peaks and in dips. Those at the Fermi level are averaged over about 0.1 eV, so beside a steep edge they take in its tail.", "The rest of the states lies in shells that aren't named, such as most elements' outer s, or in no orbital, as between the atoms. Most metals' empty p shells aren't projected on, so their neighbours' counts and shares take in part of that weight.", "The empty d shell of Sr is projected on for the shares, and not for the counts.", "The d shell of Sr is wide enough to take in part of the neighbours' states, so its weight at the Fermi level can be too high.", "These states are calculated without spin–orbit coupling, which would split Sb 5p and Te 5p."], "values": {"filled_shells": {"Ge 4s": {"electrons_per_atom": 1.6, "centre_eV": -8.86, "lower_mark_eV": -13.0, "upper_mark_eV": -2.1}, "Ge 4p": {"electrons_per_atom": 2.4, "centre_eV": null, "lower_mark_eV": null, "upper_mark_eV": -1.9}, "Sb 5s": {"electrons_per_atom": 1.9, "centre_eV": -9.35, "lower_mark_eV": -12.6, "upper_mark_eV": -2.3}, "Sb 5p": {"electrons_per_atom": 2.7, "centre_eV": null, "lower_mark_eV": null, "upper_mark_eV": -2.3}, "Te 5s": {"electrons_per_atom": 1.8, "centre_eV": -11.48, "lower_mark_eV": -12.7, "upper_mark_eV": -7.9}, "Te 5p": {"electrons_per_atom": 4.7, "centre_eV": -2.92, "lower_mark_eV": -5.3, "upper_mark_eV": -1.5}}, "states_at_the_fermi_level_per_eV_per_atom": 0.18, "mean_states_per_eV_per_atom_in_ranges_from_the_fermi_level": {"−1.5 to 0 eV": 0.2, "−0.3 to 0 eV": 0.14, "0 to 0.3 eV": 0.2, "0 to 1.5 eV": 0.33}, "shares_at_the_fermi_level_percent": {"Te 5p": 54, "Ge 4s": 21, "Sr 4d": 6, "Sb 5p": 6, "Ge 4p": 5, "Te 5s": 3, "Sb 5s": 1, "the rest": 5}, "states_at_the_fermi_level_per_eV_per_atom_of_its_element": {"Sr 4d": 0.052, "Ge 4s": 0.34, "Ge 4p": 0.077, "Sb 5s": 0.016, "Sb 5p": 0.095, "Te 5s": 0.008, "Te 5p": 0.18}}, "structure": {"cell": {"a": 4.623, "b": 19.739, "c": 13.11}, "sites": [["Sr", "4a", 0, 0.1125, 0], ["Sr", "4a", 0, 0.1214, 0.3698], ["Ge", "4a", 0, 0.4368, 0.2383], ["Sb", "4a", 0, 0.2121, 0.6571], ["Te", "4a", 0, 0.0448, 0.6363], ["Te", "4a", 0, 0.2828, 0.0044], ["Te", "4a", 0, 0.3118, 0.3206], ["Te", "4a", 0, 0.3573, 0.6825], ["Te", "4a", 0, 0.4992, 0.9141]], "relaxed_in": "r²SCAN+rVV10", "starting_structure": "a calculated one from the Alexandria database"}, "ground_state": {"method": "r²SCAN+rVV10", "program": "our DFT code", "energy_above_hull_meV_per_atom": 52, "magnetic_order": "none"}, "notes_on_the_results": {"notes": ["Part of Ge 4p lies far down, among the s bands, which pull its lower mark down to −11.8 eV, and can pull its centre too, which comes out at −4.98 eV, so neither is given as a value.", "Part of Sb 5p lies far down, among the s bands, which pull its lower mark down to −9.5 eV, and can pull its centre too, which comes out at −4.43 eV, so neither is given as a value.", "Within 1.5 eV of the Fermi level the density of states, per eV and atom and averaged over about 0.1 eV, is highest (0.73) at +1.35 eV. Within 1.5 eV of the Fermi level it is lowest (0.086) at −0.80 eV."]}, "run_times": {"this_property": ["Our DFT code, r²SCAN+rVV10 single point with density of states, 2 runs (18 atoms, 192 k-points, 1,125-point k-mesh for the density of states): 3.3 to 5.8 min each on 16 vCPUs.", "Of these, the runs added for the analysis of the shells (methods run: r²SCAN+rVV10) used 53 vCPU-minutes.", "Of these, the runs added for the analysis of the Fermi level (methods run: r²SCAN+rVV10) used 93 vCPU-minutes.", "A calculation may also rest on runs that weren't added for it."]}}